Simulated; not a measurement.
{"material": "amorphous Ga₁₇In₁₃Te₇₀", "family": "selector and phase-change alloys", "design": {"base": "Te", "second": "In", "second_percent": 13, "third": "Ga", "third_percent": 17, "fourth": null, "fourth_percent": 0}, "nominal_atomic_percent": {"Ga": 17.0, "In": 13.0, "Te": 70.0}, "method": "One cell of this glass, which learned potentials quenched from the melt and DFT then relaxed. One cell's values scatter about the glass's. The melts were cooled under a load, which was chosen to bring six trial glasses near their measured densities. So fast a quench leaves more disorder than a real glass has, and the composition may really crystallise or unmix. VASP then calculated the cells in r²SCAN+rVV10 at one k-point, without spin. A cell counts as relaxed if no force is over 0.15 eV/Å. A learned potential proposes how the ions follow a strain or a field, and directions in which it slides are pinned. That can leave one cell's modulus a fifth too high. The moduli are Voigt's averages, an upper bound. Neighbours are counted within 0.4 Å of the sum of their covalent radii but not across four-membered rings, and their means are over the atoms. The mean bond length averages each kind of bond's median. The formation energy is from the elements' crystals and molecules, whose runs had their own cutoff and k-meshes, with no correction. The electrons' responses are plain r²SCAN's. The spectrum is of independent electrons on a finer mesh, with the empty bands raised by HSE06's shift. Tauc's line is fitted where α is 100,000 to 400,000 per cm. The index is at 1550 nm, from that spectrum alone. The index leaves out the defects' absorption, below the Tauc gap or under 0.25 eV in r²SCAN. A nearly gapless cell's index can be a fifth from the others'.", "check_against_measurements": {"summary": "Against measurements on chalcogenide films and glasses, this method's mean error, and its root-mean-square error in a change, were: density 3% low and 4% (32 cases, and 1 with no value); Young's modulus 14% low and 20% (32 cases); index 7% high and 11% (18 cases); dielectric constant κ 4% high and 24% (8 cases, and 2 with no value); Tauc gap 22% low and 29% (27 cases). Over amorphous materials of all sorts, they were 1% high and 2% for 50 bond lengths, and 1% high and 13% for 53 coordination numbers. Between like materials the Tauc gap did no better than predicting no change. There were too few cases to judge dielectric constant κ. No formation energy or thermal conductivity was compared.", "properties": {"density": {"bar": "met", "least_change_taken_as_resolved": "10%"}, "Young's modulus": {"bar": "missed, with an error in a change of 20%, against a bar of 13% and 44% for predicting no change", "least_change_taken_as_resolved": "22%"}, "refractive index": {"bar": "missed, with an error in a change of 11%, against a bar of 3.5% and 22% for predicting no change", "least_change_taken_as_resolved": "13%"}, "mean bond length": {"bar": "missed, with an error in a change of 2.7% among films, against a bar of 2% and 22% for predicting no change", "least_change_taken_as_resolved": "4%"}, "mean coordination number": {"bar": "missed, with an error in a change of 13% (15% among films), against a bar of 10% and 69% for predicting no change", "least_change_taken_as_resolved": "17%"}}, "failed": {"Tauc gap, between like materials": "an error in a change of 29%, against a bar of 9% and 24% for predicting no change"}}, "atoms_in_the_cell": {"Ga": 17, "In": 13, "Te": 70}, "density_g_per_cm3": 5.54, "youngs_modulus_gpa": 23.823, "mean_coordination": 3.0, "mean_bond_length_angstrom": 2.769, "formation_energy_ev_per_atom": -0.208, "refractive_index": 3.706, "tauc_gap_ev": 0.805, "bulk_modulus_gpa": 17.816, "shear_modulus_gpa": 9.327, "hse06_gap_between_levels_at_gamma_ev": 0.796, "failures": ["It gave no response to a field. The electrons didn't reach self-consistency."], "structure_from_the_learned_potential": {"cubic_cell_side_angstrom": 15.006, "positions_angstrom": {"Ga": [[6.297, 12.083, 7.81], [4.984, 6.168, 3.561], [9.169, 0.184, 12.351], [0.585, 1.131, 13.364], [14.957, 4.372, 4.271], [12.888, 6.666, 9.535], [7.827, 9.725, 13.317], [1.098, 14.073, 10.931], [9.991, 0.614, 2.886], [10.25, 4.387, 8.05], [5.229, 4.264, 10.732], [14.29, 6.083, 0.499], [1.077, 12.82, 14.717], [8.488, 11.644, 3.016], [10.93, 8.847, 1.486], [13.248, 2.386, 1.35], [5.329, 9.513, 10.368]], "In": [[14.132, 10.571, 9.753], [12.436, 2.709, 10.357], [11.547, 5.084, 3.245], [7.546, 13.535, 14.907], [11.546, 11.843, 4.49], [1.576, 11.58, 3.156], [8.279, 6.437, 1.1], [5.34, 8.539, 6.898], [1.683, 3.647, 9.951], [14.469, 9.407, 13.627], [5.142, 4.263, 14.877], [0.928, 13.475, 7.274], [0.714, 7.531, 3.286]], "Te": [[5.203, 2.227, 1.753], [0.674, 1.692, 0.88], [14.476, 12.519, 1.692], [14.875, 8.078, 8.797], [13.589, 8.592, 1.277], [8.82, 11.318, 11.539], [6.118, 7.978, 12.379], [4.742, 11.713, 11.692], [3.346, 14.129, 0.162], [9.739, 3.675, 10.562], [3.698, 14.599, 6.896], [1.671, 11.86, 9.723], [9.622, 6.792, 7.224], [13.0, 12.255, 7.689], [14.995, 6.68, 12.994], [11.559, 14.6, 4.769], [2.061, 10.412, 14.017], [9.801, 7.353, 3.358], [2.547, 9.278, 1.723], [1.124, 2.951, 6.101], [8.693, 3.701, 0.67], [10.83, 11.445, 1.761], [14.694, 3.208, 11.986], [12.957, 2.72, 3.969], [6.804, 6.802, 5.293], [6.63, 10.012, 2.392], [7.612, 1.12, 8.327], [12.416, 6.268, 12.081], [9.502, 14.468, 9.864], [4.7, 11.143, 5.866], [12.134, 4.66, 0.44], [4.256, 3.689, 3.871], [6.942, 3.948, 12.693], [7.37, 9.844, 8.738], [4.082, 2.01, 9.855], [0.282, 0.702, 9.049], [5.344, 13.565, 9.705], [6.524, 5.014, 8.646], [12.922, 4.435, 8.085], [0.025, 14.748, 4.769], [1.231, 5.087, 2.004], [6.092, 11.053, 14.847], [1.859, 5.147, 7.598], [3.182, 7.807, 4.576], [2.714, 0.397, 4.405], [8.127, 13.448, 6.548], [9.019, 10.908, 5.477], [12.308, 0.074, 9.432], [2.619, 4.278, 13.732], [11.518, 0.47, 0.635], [13.518, 10.293, 5.739], [7.728, 14.17, 2.67], [5.484, 6.821, 1.037], [10.877, 1.965, 13.237], [6.701, 0.487, 13.172], [3.205, 5.791, 11.465], [9.492, 2.306, 6.674], [9.723, 8.095, 14.282], [5.115, 2.955, 7.33], [8.363, 6.249, 11.352], [3.875, 13.211, 2.828], [10.544, 7.901, 9.552], [3.525, 8.266, 8.994], [9.034, 3.122, 3.38], [1.722, 10.866, 5.883], [9.995, 12.897, 13.537], [14.361, 13.836, 12.926], [12.568, 10.548, 12.045], [2.915, 0.38, 12.349], [13.65, 6.581, 4.964]]}}, "structure_relaxed_by_dft": {"cubic_cell_side_angstrom": 15.154, "positions_angstrom": {"Ga": [[6.32, 12.176, 7.814], [4.987, 6.094, 3.593], [9.321, 0.207, 12.351], [0.669, 1.149, 13.537], [15.143, 4.432, 4.282], [12.944, 6.728, 9.715], [7.975, 9.904, 13.344], [1.134, 14.178, 11.13], [10.09, 0.665, 2.801], [10.407, 4.425, 8.129], [5.311, 4.303, 10.874], [14.379, 6.151, 0.567], [1.076, 12.926, 14.966], [8.548, 11.854, 2.885], [11.006, 8.927, 1.48], [13.409, 2.432, 1.353], [5.42, 9.596, 10.415]], "In": [[14.181, 10.643, 9.919], [12.583, 2.741, 10.551], [11.704, 5.102, 3.317], [7.652, 13.71, 14.879], [11.579, 11.996, 4.489], [1.638, 11.676, 3.258], [8.352, 6.535, 1.156], [5.354, 8.516, 6.946], [1.77, 3.839, 10.085], [14.553, 9.454, 13.8], [5.263, 4.304, 15.033], [0.915, 13.509, 7.525], [0.667, 7.669, 3.387]], "Te": [[5.269, 2.175, 1.664], [0.703, 1.761, 0.906], [14.654, 12.631, 1.829], [14.94, 8.158, 8.96], [13.663, 8.671, 1.314], [8.957, 11.519, 11.554], [6.318, 8.096, 12.419], [4.803, 11.823, 11.723], [3.349, 14.236, 0.234], [9.821, 3.688, 10.619], [3.672, 14.652, 7.104], [1.613, 11.903, 9.924], [9.724, 6.824, 7.311], [13.095, 12.333, 7.802], [15.101, 6.722, 13.178], [11.501, 14.766, 4.751], [2.005, 10.485, 14.246], [9.906, 7.45, 3.386], [2.548, 9.366, 1.759], [1.169, 3.097, 6.196], [8.773, 3.78, 0.747], [10.937, 11.538, 1.735], [14.94, 3.226, 12.112], [13.206, 2.692, 3.971], [6.813, 6.753, 5.321], [6.653, 10.258, 2.229], [7.683, 1.201, 8.331], [12.546, 6.194, 12.259], [9.662, 14.682, 9.853], [4.741, 11.142, 5.862], [12.225, 4.71, 0.495], [4.189, 3.601, 3.749], [7.051, 4.023, 12.822], [7.419, 9.967, 8.752], [4.091, 2.076, 9.968], [0.334, 0.664, 9.228], [5.321, 13.664, 9.708], [6.632, 5.075, 8.802], [13.077, 4.477, 8.257], [0.064, 14.791, 5.027], [1.244, 5.24, 2.025], [6.166, 11.242, 14.811], [1.908, 5.292, 7.693], [3.203, 7.756, 4.642], [2.647, 0.399, 4.623], [8.085, 13.634, 6.546], [8.947, 11.116, 5.388], [12.535, 0.131, 9.478], [2.753, 4.252, 13.84], [11.679, 0.507, 0.596], [13.566, 10.458, 5.772], [7.829, 14.385, 2.496], [5.544, 6.859, 1.087], [11.028, 1.972, 13.353], [6.824, 0.507, 13.134], [3.294, 5.883, 11.628], [9.673, 2.294, 6.755], [9.768, 8.2, 14.419], [5.175, 3.02, 7.467], [8.48, 6.251, 11.475], [3.876, 13.394, 2.904], [10.605, 7.982, 9.631], [3.556, 8.346, 9.099], [9.156, 3.18, 3.447], [1.825, 10.92, 5.974], [10.136, 13.048, 13.577], [14.542, 13.993, 13.144], [12.636, 10.624, 12.245], [2.981, 0.357, 12.518], [13.757, 6.571, 5.058]]}}, "run_times": ["melt and quench on a learned NEP in LAMMPS, and an anneal on PET-MAD-S 1.6, 6 runs (100 atoms): 889 to 1,041 s each on 4 vCPUs (AMD EPYC).", "r²SCAN+rVV10 relaxation in VASP, 6 runs (100 atoms): 499 to 2,018 s each on 16 vCPUs (AMD EPYC, Intel Xeon).", "r²SCAN response to a field in VASP, 2 runs (100 atoms): 1,832 to 3,787 s each on 16 vCPUs (AMD EPYC, Intel Xeon).", "r²SCAN+rVV10 force constants in VASP, 2 runs (100 atoms): 679 to 858 s each on 16 vCPUs (AMD EPYC).", "r²SCAN+rVV10 elastic constants in VASP, 6 runs (100 atoms): 891 to 2,011 s each on 16 vCPUs (AMD EPYC, Intel Xeon).", "HSE06 levels in VASP, 4 runs (100 atoms): 187 to 276 s each on 16 vCPUs (AMD EPYC).", "r²SCAN optical spectrum in VASP, 4 runs (100 atoms): 668 to 1,069 s each on 16 vCPUs (AMD EPYC, Intel Xeon).", "r²SCAN response to a field in VASP, with no result, 2 runs: 151 to 9,071 s each on 16 vCPUs (AMD EPYC)."]}